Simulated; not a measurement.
{"material": "I-42m V₃S(110) on Pm-3m RuAl(100)", "family": "joints between two conductors", "design": {"substrate": "RuAl", "film": "V3S", "fit": 1}, "method": "One abrupt interface between two stoichiometric slabs in vacuum, at 0 K, with the film strained to the substrate. Indices are on the axes of each space group's standard setting. Each crystal was relaxed beforehand in r²SCAN+rVV10 in VASP. The learned potential PET-MAD ranked its faces and endings, and with D3 chose the arrangement, and but for magnetic metals and some other magnets set the film's thinning and inner displacements and each slab's far face, which DFT holds as they are. r²SCAN+rVV10 in our DFT code (PAW, 480 eV, dipole correction) relaxed up to 6 Å on each side of the interface, and the same atoms of each slab alone, for up to three pairs of endings. The values are those of the pair with the highest work of separation less the cost of its two cuts, which is the potential's less what the bare slabs gain in DFT.", "check_against_measurements": {"summary": "The works were compared with published values for 30 pairs. The 6 pairs of solid elements, whose values rest on estimated surface energies, were 0.27 J/m² off (root mean square), but the 24 of a metal on a carbide, nitride or boride, mostly measured as liquid drops and then raised by 28% (the median by which the solid metals' calculated surface energies exceed their liquids' measured surface tensions), were 1.3 J/m² too high on average, and their differences hardly beat predicting none (1.15 against 1.26 J/m²). The work functions of 41 faces, nearly all of elements, were 0.31 eV off, and 0.11 eV too low on average. Works between other compounds, and the distance, are unchecked. About a fifth of the library was added after this comparison: most of its magnets, ordered alloys and semimetals, every crystal of over 24 atoms, and those with Pr, Nd or a noble gas.", "properties": {"work of separation": {"bar": "missed, with an error in a change of 1.18 J/m², against a bar of 0.45 and 1.44 for predicting no change", "least_change_taken_as_resolved": "1.45 J/m²"}, "contact potential": {"bar": "missed, with an error in a change of 0.41 eV, against a bar of 0.30 and 0.82 for predicting no change", "least_change_taken_as_resolved": "0.45 eV"}}}, "warnings": ["Nothing tests how far the two crystals would react in time, or whether this interface could be grown. Other faces, endings or oxygen contents can give very different values."], "substrate": {"formula": "RuAl", "space_group": "Pm-3m", "lattice_lengths_A": [2.979, 2.979, 2.979], "face": "(100)", "cells_in_the_ending": 1, "outer_planes_before_relaxing": "Ru, Al at 1.5 Å, Ru at 3.0 Å", "on_the_relaxed_bare_face": "each element's outermost atom lies at a depth of 0.0 Å for Ru and 1.5 Å for Al", "bare_work_function_eV": 4.64}, "film": {"formula": "V3S", "space_group": "I-42m", "lattice_lengths_A": [9.382, 9.382, 4.521], "face": "(110)", "cells_in_the_ending": 1, "outer_planes_before_relaxing": "V₃, S₂ at 0.7 Å, V at 1.4 Å, V₄ at 2.7 Å", "on_the_relaxed_bare_face": "each element's outermost atom lies at a depth of 0.0 Å for V and 0.1 Å for S", "note": "The lattice lengths are the unstrained crystal's, and the bare levels the strained film's.", "bare_work_function_eV": 3.6}, "fit": "3 cells of V₃S(110) on 10 of RuAl(100), with [1-13] along [013], in 88.7 Å² and 176 atoms; the film is strained by +0.4% and −1.8% in the plane and +0.9% along its normal", "values": {"work_of_separation_J_per_m2": 4.75, "shortest_distance_across_A": 2.15, "contact_potential_eV": -1.04}, "standard_errors": {}, "definitions": {"work_of_separation_J_per_m2": "The energy to part the interface into two relaxed slabs, with the film still strained.", "shortest_distance_across_A": "The shortest distance between an atom of the substrate and one of the film.", "contact_potential_eV": "The film's work function less the substrate's, on the bare faces that join."}, "search": ["the learned potential PET-MAD, with D3's dispersion, relaxed 32 placings of 2 pairs of endings, and has a work of separation of 5.13 J/m² for this one", "RuAl ends, before relaxing and in one cell of its face, in Ru, Al at 1.5 Å, Ru at 3.0 Å", "V₃S ends, before relaxing and in one cell of its face, in V₃, S₂ at 0.7 Å, V at 1.4 Å, V₄ at 2.7 Å"], "other_endings": [], "bonding": "shortest distance across 2.15 Å (V–Ru, the film's atom first); contacts within 1.17 times their covalent radii and 0.7 Å of both atoms' shortest: V–Ru 27.1 per nm² at 2.15–2.92 Å, S–Ru 5.6 per nm² at 2.39–2.51 Å, V–Al 3.4 per nm² at 3.04–3.05 Å", "structure": {"cell_A": [[2.979, 8.936, 0.0], [-8.936, 2.979, 0.0], [0.0, 0.0, 38.4]], "symbols": "Al Ru Al Ru Al Ru Al Ru Al Ru Al Ru Al Ru Al Ru Al Ru Al Ru Al Ru Al Ru Al Ru Al Ru Al Ru Al Ru Al Ru Al Ru Al Ru Al Ru Al Ru Al Ru Al Ru Al Ru Al Ru Al Ru Al Ru Al Ru Al Ru Al Ru Al Ru Al Ru Al Ru Al Ru Al Ru Al Ru Al Ru Al Ru Al Ru Al Ru V V V S S V V V V V V S S V V V V V V S S V V V V V V S S V V V V V V S S V V V V V V S S V V V V V V S S V V V V V V S S V V V V V V S S V V V V V V S S V V V V V V S S V V V V V V S S V V V", "substrate_atoms": 80, "positions_from_the_learned_potential_A": [[-4.47, 4.47, 7.47], [-5.96, 2.98, 8.73], [-4.47, 4.47, 10.29], [-5.96, 2.98, 11.74], [-4.47, 4.49, 13.22], [-5.97, 2.99, 14.69], [-4.42, 4.51, 16.17], [-6.12, 3.25, 17.63], [-4.47, 7.45, 7.47], [-5.96, 5.96, 8.73], [-4.47, 7.45, 10.29], [-5.96, 5.96, 11.74], [-4.45, 7.45, 13.23], [-5.92, 5.98, 14.73], [-4.38, 7.42, 16.25], [-5.88, 5.93, 17.84], [-4.47, 10.43, 7.47], [-5.96, 8.93, 8.73], [-4.47, 10.42, 10.29], [-5.96, 8.94, 11.74], [-4.45, 10.41, 13.22], [-5.94, 8.93, 14.71], [-4.46, 10.45, 16.18], [-5.9, 8.87, 17.64], [-1.49, 4.47, 7.47], [-2.98, 2.98, 8.73], [-1.49, 4.47, 10.29], [-2.98, 2.98, 11.74], [-1.5, 4.48, 13.21], [-3.02, 2.99, 14.69], [-1.48, 4.43, 16.17], [-3.1, 2.92, 17.77], [-1.49, 7.45, 7.47], [-2.98, 5.96, 8.73], [-1.49, 7.45, 10.29], [-2.98, 5.96, 11.74], [-1.5, 7.43, 13.22], [-2.96, 5.96, 14.74], [-1.47, 7.42, 16.17], [-2.81, 5.92, 17.76], [-4.47, 1.49, 7.47], [-2.98, 8.93, 8.73], [-4.47, 1.49, 10.29], [-2.98, 8.94, 11.74], [-1.5, 10.42, 13.22], [-2.97, 8.94, 14.76], [-4.53, 1.54, 16.15], [-2.87, 9.03, 17.89], [-7.45, 4.47, 7.47], [-5.96, 11.91, 8.73], [-7.45, 4.47, 10.29], [-5.96, 11.91, 11.74], [-7.44, 4.48, 13.2], [2.96, 8.91, 14.65], [-7.46, 4.53, 16.0], [-0.11, 0.12, 17.51], [-7.45, 7.45, 7.47], [0.0, 2.98, 8.73], [-7.45, 7.45, 10.29], [0.0, 2.98, 11.74], [-7.43, 7.45, 13.22], [-0.02, 2.99, 14.66], [-7.44, 7.4, 16.19], [-0.08, 2.8, 17.56], [1.49, 7.45, 7.47], [0.0, 5.96, 8.73], [1.49, 7.45, 10.29], [0.0, 5.96, 11.74], [1.48, 7.42, 13.21], [0.01, 5.94, 14.73], [1.47, 7.38, 16.18], [0.05, 5.81, 17.84], [-1.49, 1.49, 7.47], [0.0, 8.93, 8.73], [-1.49, 1.49, 10.29], [0.0, 8.94, 11.74], [-1.5, 1.5, 13.2], [-0.01, 8.91, 14.67], [-1.59, 1.52, 16.0], [-0.01, 8.97, 17.58], [-0.12, 5.7, 30.93], [-0.73, 1.44, 30.62], [1.67, 7.6, 30.62], [-5.16, 11.61, 30.81], [0.16, 9.31, 30.81], [-1.02, 7.5, 29.82], [-8.12, 4.01, 28.57], [1.06, 6.12, 28.56], [-1.42, 2.47, 28.56], [1.25, 8.77, 28.55], [0.98, 3.48, 27.33], [0.16, 9.35, 26.6], [-5.24, 11.64, 26.62], [1.59, 7.59, 26.19], [-0.7, 1.51, 26.19], [-6.99, 4.52, 25.92], [-1.04, 7.5, 24.57], [-5.63, 11.49, 24.27], [0.61, 9.59, 24.34], [-0.31, 1.72, 23.68], [1.16, 7.38, 23.93], [-0.01, 5.52, 23.15], [-0.09, 3.13, 21.78], [0.12, 8.2, 21.97], [-0.29, 0.48, 21.7], [-6.45, 9.84, 22.13], [-6.76, 4.51, 20.5], [1.4, 7.64, 20.18], [0.05, 1.9, 19.75], [-2.0, 0.84, 19.5], [-5.36, 11.4, 19.51], [1.19, 4.0, 19.23], [-7.07, 4.71, 30.93], [-4.71, 9.38, 30.62], [-5.28, 6.61, 30.62], [-3.18, 7.64, 30.81], [-6.79, 8.31, 30.81], [0.96, 3.53, 29.82], [-3.16, 8.98, 28.57], [-5.89, 5.12, 28.56], [-5.39, 10.42, 28.56], [-5.7, 7.77, 28.55], [-5.97, 2.49, 27.33], [-6.79, 8.36, 26.6], [-3.25, 7.67, 26.62], [-5.36, 6.6, 26.19], [-4.67, 9.45, 26.19], [-2.03, 9.49, 25.92], [0.95, 3.53, 24.57], [-3.65, 7.48, 24.28], [-6.34, 8.58, 24.31], [-4.3, 9.67, 23.78], [-5.77, 6.38, 23.86], [-6.96, 4.52, 23.09], [-3.97, 11.05, 21.89], [-6.89, 7.18, 21.98], [-4.29, 8.39, 21.87], [-4.52, 5.79, 21.97], [-1.75, 9.47, 20.74], [-5.68, 6.51, 20.14], [-3.98, 9.65, 19.93], [-6.19, 8.81, 19.82], [-3.76, 7.41, 19.52], [-5.49, 2.4, 19.49], [-2.11, 9.67, 30.93], [-2.72, 5.41, 30.62], [-3.29, 2.63, 30.62], [-1.19, 3.67, 30.81], [-4.8, 4.34, 30.81], [-5.99, 2.54, 29.82], [-1.17, 5.01, 28.57], [-0.92, 10.09, 28.56], [-3.4, 6.44, 28.56], [-3.71, 3.8, 28.55], [-1.01, 7.45, 27.33], [-4.8, 4.39, 26.6], [-1.27, 3.69, 26.62], [-3.38, 2.63, 26.19], [-2.68, 5.48, 26.19], [-0.04, 5.51, 25.92], [-6.0, 2.54, 24.57], [-1.64, 3.51, 24.27], [-4.35, 4.62, 24.28], [-2.29, 5.67, 23.76], [-3.79, 2.42, 23.92], [-2.0, 9.5, 23.2], [-2.09, 7.11, 21.94], [-4.82, 3.18, 21.96], [-2.35, 4.35, 21.81], [-2.48, 1.73, 22.17], [0.09, 5.71, 20.69], [-3.3, 2.63, 20.24], [-2.23, 5.84, 20.1], [-4.26, 4.64, 19.46], [-1.44, 3.93, 19.23], [-0.98, 7.6, 19.18]], "relaxed_positions_A": [[-4.47, 4.47, 7.47], [-5.96, 2.98, 8.73], [-4.47, 4.47, 10.29], [-5.96, 2.98, 11.74], [-4.47, 4.48, 13.22], [-5.98, 2.98, 14.72], [-4.43, 4.5, 16.17], [-6.16, 3.27, 17.63], [-4.47, 7.45, 7.47], [-5.96, 5.96, 8.73], [-4.47, 7.45, 10.29], [-5.96, 5.96, 11.74], [-4.44, 7.44, 13.23], [-5.92, 5.99, 14.74], [-4.38, 7.41, 16.27], [-5.89, 5.9, 17.81], [-4.47, 10.43, 7.47], [-5.96, 8.93, 8.73], [-4.47, 10.42, 10.29], [-5.96, 8.94, 11.74], [-4.46, 10.4, 13.22], [-5.93, 8.91, 14.73], [-4.47, 10.41, 16.21], [-5.97, 8.78, 17.66], [-1.49, 4.47, 7.47], [-2.98, 2.98, 8.73], [-1.49, 4.47, 10.29], [-2.98, 2.98, 11.74], [-1.5, 4.48, 13.21], [-3.02, 2.99, 14.71], [-1.49, 4.42, 16.2], [-3.13, 2.94, 17.77], [-1.49, 7.45, 7.47], [-2.98, 5.96, 8.73], [-1.49, 7.45, 10.29], [-2.98, 5.96, 11.74], [-1.5, 7.44, 13.23], [-2.95, 5.95, 14.76], [-1.48, 7.41, 16.19], [-2.82, 5.9, 17.78], [-4.47, 1.49, 7.47], [-2.98, 8.93, 8.73], [-4.47, 1.49, 10.29], [-2.98, 8.94, 11.74], [-1.5, 10.41, 13.23], [-2.98, 8.92, 14.78], [-4.54, 1.54, 16.15], [-2.85, 9.03, 17.88], [-7.45, 4.47, 7.47], [-5.96, 11.91, 8.73], [-7.45, 4.47, 10.29], [-5.96, 11.91, 11.74], [-7.44, 4.48, 13.21], [2.96, 8.89, 14.68], [-7.49, 4.53, 16.0], [-0.11, 0.06, 17.51], [-7.45, 7.45, 7.47], [0.0, 2.98, 8.73], [-7.45, 7.45, 10.29], [0.0, 2.98, 11.74], [-7.44, 7.45, 13.22], [-0.03, 2.99, 14.68], [-7.48, 7.36, 16.18], [-0.12, 2.78, 17.63], [1.49, 7.45, 7.47], [0.0, 5.96, 8.73], [1.49, 7.45, 10.29], [0.0, 5.96, 11.74], [1.49, 7.41, 13.22], [0.0, 5.93, 14.74], [1.47, 7.35, 16.19], [0.04, 5.79, 17.83], [-1.49, 1.49, 7.47], [0.0, 8.93, 8.73], [-1.49, 1.49, 10.29], [0.0, 8.94, 11.74], [-1.51, 1.49, 13.2], [-0.0, 8.9, 14.71], [-1.58, 1.52, 16.02], [-0.01, 8.98, 17.59], [-0.01, 5.79, 31.02], [-0.63, 1.52, 30.71], [1.78, 7.68, 30.71], [-5.06, 11.69, 30.9], [0.27, 9.39, 30.9], [-0.92, 7.59, 29.91], [-8.02, 4.1, 28.66], [1.17, 6.2, 28.65], [-1.31, 2.56, 28.65], [1.36, 8.85, 28.64], [1.08, 3.56, 27.41], [0.27, 9.44, 26.69], [-5.13, 11.72, 26.71], [1.69, 7.68, 26.28], [-0.59, 1.59, 26.28], [-6.89, 4.61, 26.01], [-0.93, 7.59, 24.66], [-5.54, 11.54, 24.35], [0.73, 9.67, 24.38], [-0.19, 1.81, 23.81], [1.25, 7.46, 23.98], [0.08, 5.58, 23.2], [-0.03, 3.19, 21.85], [0.16, 8.26, 22.03], [-0.29, 0.53, 21.85], [-6.42, 9.87, 22.14], [-6.73, 4.54, 20.58], [1.39, 7.67, 20.21], [0.08, 1.92, 19.85], [-2.01, 0.86, 19.49], [-5.35, 11.47, 19.54], [1.23, 4.03, 19.19], [-6.96, 4.79, 31.02], [-4.6, 9.46, 30.71], [-5.17, 6.69, 30.71], [-3.07, 7.72, 30.9], [-6.68, 8.4, 30.9], [1.07, 3.61, 29.91], [-3.05, 9.06, 28.66], [-5.78, 5.21, 28.65], [-5.28, 10.5, 28.65], [-5.59, 7.86, 28.64], [-5.87, 2.57, 27.41], [-6.68, 8.44, 26.69], [-3.14, 7.75, 26.71], [-5.26, 6.68, 26.28], [-4.56, 9.54, 26.28], [-1.92, 9.57, 26.01], [1.05, 3.61, 24.66], [-3.56, 7.54, 24.37], [-6.24, 8.67, 24.38], [-4.16, 9.74, 23.9], [-5.66, 6.48, 23.9], [-6.86, 4.6, 23.16], [-3.95, 11.11, 21.97], [-6.84, 7.24, 22.02], [-4.26, 8.45, 22.0], [-4.49, 5.87, 21.95], [-1.69, 9.49, 20.79], [-5.67, 6.54, 20.11], [-3.97, 9.68, 20.03], [-6.15, 8.9, 19.82], [-3.74, 7.47, 19.54], [-5.51, 2.42, 19.5], [-2.0, 9.76, 31.02], [-2.61, 5.49, 30.71], [-3.19, 2.72, 30.71], [-1.09, 3.75, 30.9], [-4.7, 4.43, 30.9], [-5.88, 2.62, 29.91], [-1.06, 5.09, 28.66], [-0.82, 10.17, 28.65], [-3.3, 6.53, 28.65], [-3.61, 3.89, 28.64], [-0.9, 7.53, 27.41], [-4.69, 4.47, 26.69], [-1.16, 3.78, 26.71], [-3.27, 2.71, 26.28], [-2.58, 5.57, 26.28], [0.06, 5.6, 26.01], [-5.9, 2.62, 24.66], [-1.56, 3.58, 24.36], [-4.26, 4.72, 24.35], [-2.15, 5.75, 23.9], [-3.69, 2.52, 23.97], [-1.9, 9.58, 23.25], [-2.03, 7.16, 22.04], [-4.78, 3.25, 22.02], [-2.32, 4.44, 21.97], [-2.42, 1.83, 22.17], [0.09, 5.7, 20.71], [-3.32, 2.63, 20.26], [-2.29, 5.87, 20.21], [-4.26, 4.66, 19.47], [-1.46, 4.01, 19.23], [-1.0, 7.58, 19.19]], "largest_force_eV_per_A": 0.071}, "run_times": ["structure search with the learned potential PET-MAD and D3 (176 atoms): 272 s on 16 vCPUs (AMD EPYC).", "r²SCAN+rVV10 relaxation of a slab in our DFT code, 3 runs (80 to 176 atoms): 68 to 438 s each on 16 vCPUs (AMD EPYC, Intel Xeon).", "r²SCAN+rVV10 single point of a slab in our DFT code (176 atoms): 248 s on 60 vCPUs (Intel Xeon).", "r²SCAN+rVV10 single point of a slab in our DFT code, 2 runs (80 to 96 atoms): 74 to 168 s each on 16 vCPUs (AMD EPYC, Intel Xeon)."]}